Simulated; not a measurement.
{"formula": "Rb2TlErF6", "space_group": "P2_1/c", "property": "relaxed structure and formation energy", "method": {"name": "r²SCAN", "program": "our DFT code", "known_error": "On compounds of trivalent lanthanides with 4f in the core in our tests, it missed measured volumes by 1.5% and five formation enthalpies by 0.1 eV per atom on average. Its competing phases and elements may have used any of our builds. Put on one zero, their energies agreed within 0.13 meV per atom in nine of ten, but about one magnetic run in fifty ended in another state."}, "notes": ["A learned potential took the relaxation's first steps, and DFT finished it. No distortion of lower symmetry was looked for, except any that an order of spins or orbitals brings, so the crystal may be unstable against one.", "The hull is built from a list of measured and predicted phases of these elements, in the same method. Most of those were relaxed by a learned potential and then loosely by DFT, which in a few left the potential's cell as it was.", "A label such as F1 counts that element's sites, in the structure's order.", "Our list of phases has no other structure of this formula, so none was compared.", "Er is calculated as trivalent, with its 4f electrons held in the core, so their moment and levels are left out. Its PAW file is pslibrary's, regenerated with an added f projector that was set by agreement with VASP.", "Holding 4f in the core leaves false steps in formation energy from one lanthanide to the next. The energy above the hull mostly cancels these steps. A frozen 4f shell overstates the lanthanides' contraction. In our r²SCAN tests against measured cells, insulators' volumes were typically 2% too large with Pr or Nd and 1 to 2% too small with Dy to Tm, against 0.5% too large with Y, La or Lu.", "The gap in r²SCAN is usually too narrow, but the 4f levels that are left out, above all Pr's and Tb's, can really lie inside a wide gap, and make the real one narrower still."], "values": {"formation_energy_eV_per_atom": -3.365, "energy_above_hull_meV_per_atom": 34, "band_gap_eV": 5.6, "gap_is_direct": true, "least_direct_gap_eV": 5.6, "density_g_per_cm3": 5.33, "volume_Å3_per_atom": 20.45, "magnetic_order_without_4f_moments": "none", "dimensions_of_bonding": 3, "is_polar": false, "nearest_neighbours_Å": {"Er–F": 2.15, "Tl–F": 2.7, "Rb–F": 2.79}, "neighbours": {"Rb": "8 F at 2.79 to 3.46 Å [1 more F at 3.90 Å]", "Tl": "6 F (2 at 2.70, 2 at 2.73 and 2 at 2.78 Å) [TlF₆ octahedron, angles 84 to 96°]", "Er": "6 F at 2.15 Å [ErF₆ octahedron]", "F1": "1 Er at 2.15 Å, 1 Tl at 2.70 Å and 3 Rb (1 at 2.82, 1 at 3.13 and 1 at 3.25 Å)", "F2": "1 Er at 2.15 Å, 1 Tl at 2.78 Å and 3 Rb (1 at 2.81, 1 at 3.01 and 1 at 3.46 Å)", "F3": "1 Er at 2.15 Å, 1 Tl at 2.73 Å and 2 Rb at 2.79 and 2.84 Å"}, "shortest_distances_of_other_pairs_Å": {"Rb–Tl": 3.82, "Rb–Er": 3.85}, "lowest_mixture_of_other_formulas": [{"formula": "Rb2ErF5", "space_group": "Pnma", "share_of_atoms": 0.8, "formation_energy_eV_per_atom": -3.778, "structure_is_by_analogy": true}, {"formula": "TlF", "space_group": "Pbcm", "share_of_atoms": 0.2, "formation_energy_eV_per_atom": -1.882, "structure_is_from": "the Materials Project"}], "energy_above_that_mixture_meV_per_atom": 34}, "structure": {"cell": {"a": 6.522, "b": 6.776, "c": 11.271, "beta": 124.8}, "sites": [["Rb", "4e", 0.2311, 0.049, 0.7471], ["Tl", "2a", 0, 0, 0], ["Er", "2d", 0.5, 0, 0.5], ["F", "4e", 0.191, 0.1765, 0.4563], ["F", "4e", 0.2644, 0.7433, 0.4337], ["F", "4e", 0.3857, 0.0511, 0.2824]], "relaxed_in": "r²SCAN", "before_relaxation": {"source": "a calculated one from the Alexandria database", "space_group": "P2_1/c", "cell": {"a": 6.625, "b": 6.856, "c": 11.503, "beta": 124.8}, "sites": [["Rb", "4e", 0.2333, 0.0458, 0.7467], ["Tl", "2a", 0, 0, 0], ["Er", "2d", 0.5, 0, 0.5], ["F", "4e", 0.1912, 0.1747, 0.4571], ["F", "4e", 0.2681, 0.7421, 0.4352], ["F", "4e", 0.3847, 0.0504, 0.2838]]}}, "notes_on_the_results": {"notes": ["Through its 6 F, Tl shares corners with 6 Er. Through its 6 F, Er shares corners with 6 Tl. That count leaves out Rb.", "The formation energy is relative to bcc Rb, hcp Tl, hcp Er (taken without spin, though weak 5d moments would lower that metal by about 20 meV per atom in r²SCAN with 4f frozen) and F₂ molecules.", "No moments survive from a start with parallel spins.", "The band gap is direct, at the zone-boundary point k = (0.5, 0, 0). The valence bands are as high at the zone-boundary point k = (0, 0.5, 0.5), to within 0.01 eV. The calculation leaves out spin–orbit coupling, which may narrow its gap. In our tests on 202 insulators with thallium, it took 0.15 eV off the gap in the median, and up to 1.0. Here k is in the reciprocal axes of the conventional cell.", "A further run with spin–orbit coupling gave no result, since in it the electrons did not reach self-consistency."]}, "run_times": {"relaxation_and_ground_state": ["The learned potential PET-OMat, first guess at the structure, which DFT may not use (20 atoms): 12 s on 4 vCPUs (AMD EPYC).", "Our DFT code, r²SCAN single point (20 atoms, 24 k-points, spin-polarised): 27 s on 4 vCPUs (Intel Xeon).", "Our DFT code, r²SCAN single point (20 atoms, 96 k-points): 11 s on 16 vCPUs (Intel Xeon).", "Our DFT code, r²SCAN relaxation (20 atoms, 24 k-points, 5 steps): 12 s on 16 vCPUs (Intel Xeon).", "Our DFT code, r²SCAN single point with band energies, 2 runs (20 atoms, 24 k-points): 13 s (bands at 80 k-points) and 14 s (bands at 32 k-points) on 16 vCPUs (Intel Xeon)."]}}